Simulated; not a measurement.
{"formula": "C4H14Li2O12P4", "space_group": "C2/c", "property": "band gap", "method": {"name": "HSE06, without phonons or spin–orbit coupling, but for the values that name the coupling", "program": "dft"}, "notes": ["Coordinates of k are in the reciprocal axes of the conventional cell.", "The remaining notes are on the crystal's structure and ground state.", "Another structure of this formula may hold other molecules, as an isomer does, and then isn't a form of the same compound."], "caution": "The crystal's structure or ground state is in some doubt; see the notes after the results.", "structure": {"cell": {"a": 16.465, "b": 8.95, "c": 4.763, "beta": 107.18}, "sites": [["Li", "4e", 0, 0.0046, 0.25], ["H", "4e", 0, 0.6451, 0.25], ["H", "8f", 0.1134, 0.3475, 0.4699], ["H", "8f", 0.2017, 0.132, 0.7775], ["H", "8f", 0.246, 0.1013, 0.1584], ["C", "8f", 0.2186, 0.1862, 0.9927], ["P", "8f", 0.1207, 0.2448, 0.0499], ["O", "8f", 0.0664, 0.113, 0.0712], ["O", "8f", 0.076, 0.3512, 0.7956], ["O", "8f", 0.1517, 0.3341, 0.3478]], "relaxed_in": "r²SCAN+rVV10", "starting_structure": "a measured one from the Crystallography Open Database"}, "values": {"band_gap_eV": 7.52, "gap_type": "direct", "valence_top_at": "Γ", "conduction_bottom_at": "Γ", "least_direct_gap_eV": 7.52, "band_gap_with_spin_orbit_eV": 7.52}, "ground_state": {"method": "r²SCAN+rVV10", "program": "dft", "energy_above_hull_meV_per_atom": 44, "band_gap_eV": 6.26, "magnetic_order": "none"}, "notes_on_the_results": {"notes": ["The valence bands are as high at the zone-boundary point k = (1, 0, 0), to within 0.01 eV.", "Spin–orbit coupling doesn't change the gap in r²SCAN on this structure, and so is taken not to change HSE06's.", "The remaining notes are on the crystal's structure and ground state.", "The crystal's relaxation moved far from the starting structure.", "Its cell's c ends 12% shorter than in the measured structure from which it began, which is beyond the usual error.", "Another structure of this formula, in space group C2/c too but with its atoms arranged differently, lies 16 meV per atom below the crystal."], "on_the_method": {"known_error": "In our tests on 19 crystals other than halides to which it gave over 6 eV, HSE06 missed the measured gap, mostly an edge of absorption, by 0.65 eV on average, and was usually too narrow."}}, "run_times": {"this_property": ["HSE06 single point with band energies (36 atoms, 16 k-points, bands at 4 k-points): 23 s on 16 vCPUs (AMD EPYC).", "r²SCAN single point (36 atoms, 40 k-points): 12 s on 4 vCPUs (AMD EPYC).", "r²SCAN single point (36 atoms, 135 k-points): 12 s on 16 vCPUs (AMD EPYC).", "r²SCAN single point with band energies, 2 runs (36 atoms, 40 k-points): 7 s (bands at 10 k-points) and 12 s (bands at 77 k-points) on 16 vCPUs (AMD EPYC).", "r²SCAN+SOC single point with band energies (36 atoms, 40 k-points, with a search for the band edges over many further k-points): 19 s on 16 vCPUs (AMD EPYC).", "Together these used 20 vCPU-minutes.", "Of these, the runs added for a study of the band edges with spin–orbit coupling (methods run: r²SCAN, r²SCAN+SOC) used 14 vCPU-minutes.", "A calculation may also rest on runs that weren't added for it."]}}